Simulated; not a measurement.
{"formula": "KB3O5", "space_group": "C2/c", "property": "lattice thermal conductivity", "of": {"temperature_K": 600}, "method": {"name": "the phonons' Boltzmann equation with three-phonon, four-phonon and isotope scattering, and wave-like tunnelling between branches, on forces from r²SCAN", "program": "The DFT code, phono3py 4.13 and FourPhonon 1.3, with our own scripts for the force constants", "known_error": "In our test of r²SCAN near 300 K on 7 crystals with such strongly damped phonons, it was typically a factor of 1.4 from the measured value, and mostly too low."}, "notes": ["The crystal is taken as perfectly ordered, and any mixing of its elements on one kind of site, as in a solid solution, would usually lower the conductivity, and greatly if their masses differ widely.", "The conductivity is a mean over directions, for the perfect lattice as it is at 0 K, whether or not that survives to this temperature.", "The force constants were fitted to the forces in 70 randomly displaced supercells, with Born charges found by perturbation theory with r²SCAN.", "The strongest bonds set the cubic forces' share, which says little of a loosely held atom.", "The carriers' medians are weighted by the heat that each mode carries, and that of the free path needn't be the product of the other two. These medians follow whichever modes still carry the heat, so more scattering can raise them.", "The carriers' speed along a direction is only its part that way, and the figures that name no direction are of the mean.", "Branches are counted from the lowest at each wavevector.", "The phonons' mesh has 150 wavevectors, and a listed mode's share of the heat is that of all its equivalent wavevectors together. The modes nearest Γ also stand for the longer waves that the mesh misses, so their shares, and those of the lowest frequencies, depend on the mesh. The four-phonon rates are sampled at random, so the lifetime and share of a mode that is scattered mostly that way can be far off.", "Tunnelling between branches is in the conductivity, and is left out of the shares of the heat and of the medians.", "An element's sites are numbered in the order in which the structure lists them.", "Wavevectors q are in the reciprocal axes of the conventional cell.", "The remaining notes are on the crystal's structure and ground state.", "The gap in r²SCAN is typically 20 to 30% too narrow, by our tests."], "caution": "Some of these results are doubtful; see the notes after them.", "structure": {"cell": {"a": 9.624, "b": 8.777, "c": 9.083, "beta": 104.3}, "sites": [["K", "8f", 0.0796, 0.1622, 0.4426], ["B", "8f", 0.0762, 0.4584, 0.9358], ["B", "8f", 0.1738, 0.2426, 0.8178], ["B", "8f", 0.2078, 0.4981, 0.2394], ["O", "8f", 0.0811, 0.4857, 0.1013], ["O", "8f", 0.0867, 0.2981, 0.9052], ["O", "8f", 0.166, 0.4473, 0.3737], ["O", "8f", 0.1761, 0.0886, 0.7955], ["O", "8f", 0.2478, 0.1594, 0.247]], "relaxed_in": "r²SCAN", "starting_structure": "a calculated one from the Materials Project"}, "values": {"conductivity_W_per_m_K": 2.3, "conductivity_by_axis_W_per_m_K": {"a": 1.9, "b": 2.5, "c": 2.8}, "principal_conductivities_W_per_m_K": [1.2, 2.5, 3.1], "isotopically_pure_conductivity_W_per_m_K": 2.3, "conductivity_in_100_nm_grains_W_per_m_K": 2.2, "conductivity_by_axis_within_one_100_nm_grain_W_per_m_K": {"a": 1.9, "b": 2.4, "c": 2.6}, "frequency_below_which_heat_is_carried_in_100_nm_grains_cm-1": {"50%": 245, "90%": 812}, "percent_of_heat_by_the_lowest_three_branches_in_100_nm_grains": 24, "lattice_thermal_diffusivity_mm2_per_s": 0.71, "isochoric_heat_capacity_MJ_per_m3_K": 3.2, "heat_carriers": {"median_free_path_nm": 1.3, "median_speed_km_per_s": 2.5, "median_lifetime_ps": 0.62, "percent_of_heat_capacity_that_carries_half_the_heat": 5.5}, "heat_carriers_along_the_best_direction": {"median_speed_km_per_s": 2.4, "median_lifetime_ps": 0.64, "percent_of_heat_capacity_that_carries_half_the_heat": 2.2}, "heat_carriers_along_the_worst_direction": {"median_speed_km_per_s": 1.2, "median_lifetime_ps": 0.59, "percent_of_heat_capacity_that_carries_half_the_heat": 4.4}, "frequency_below_which_heat_is_carried_cm-1": {"50%": 210, "90%": 793}, "percent_of_heat_by_frequency_cm-1": {"0 to 200": 49, "200 to 400": 17, "400 to 600": 17, "600 to 800": 7, "800 to 1000": 5, "1000 to 1200": 4, "over 1200": 1}, "percent_of_heat_by_branch": {"1": 8, "2": 12, "3": 9, "4": 5, "5": 2, "6": 1, "7 to 108": 63}, "modes_that_carry_the_most_heat": [{"branch": 3, "at": "q = (0, 0, 1/5)", "equivalent_wavevectors": 2, "frequency_cm-1": 54, "speed_km_per_s": 7.8, "lifetime_ps": 4.7, "percent_of_heat": 5.0}, {"branch": 2, "at": "q = (0, 0, 1/5)", "equivalent_wavevectors": 2, "frequency_cm-1": 33, "speed_km_per_s": 5.5, "lifetime_ps": 8.6, "percent_of_heat": 4.5}, {"branch": 2, "at": "q = (0, 1/5, 0)", "equivalent_wavevectors": 2, "frequency_cm-1": 50, "speed_km_per_s": 6.1, "lifetime_ps": 5.5, "percent_of_heat": 3.6}, {"branch": 3, "at": "q = (0, 1/5, 0)", "equivalent_wavevectors": 2, "frequency_cm-1": 61, "speed_km_per_s": 6.9, "lifetime_ps": 3.3, "percent_of_heat": 2.7}, {"branch": 1, "at": "q = (0, 1/5, 0)", "equivalent_wavevectors": 2, "frequency_cm-1": 20, "speed_km_per_s": 2.5, "lifetime_ps": 22, "percent_of_heat": 2.4}, {"branch": 1, "at": "q = (0, 0, 1/5)", "equivalent_wavevectors": 2, "frequency_cm-1": 31, "speed_km_per_s": 4.4, "lifetime_ps": 4.8, "percent_of_heat": 1.6}, {"branch": 1, "at": "q = (0, 1/5, 1/5)", "equivalent_wavevectors": 4, "frequency_cm-1": 41, "speed_km_per_s": 3.7, "lifetime_ps": 3.4, "percent_of_heat": 1.5}, {"branch": 2, "at": "q = (1/3, 0, 0)", "equivalent_wavevectors": 2, "frequency_cm-1": 53, "speed_km_per_s": 4.6, "lifetime_ps": 2.4, "percent_of_heat": 1.4}], "heat_capacity_weighted_anharmonic_linewidth_percent_of_frequency": 4.9, "cubic_forces_at_classical_thermal_displacements_percent_of_harmonic": 16, "four_phonon_percent_of_heat_carrying_phonons_scattering": 18, "tunnelling_percent_of_conductivity": 45}, "ground_state": {"method": "r²SCAN", "program": "dft", "energy_above_hull_meV_per_atom": 5, "magnetic_order": "none"}, "notes_on_the_results": {"notes": ["The direction of the lowest principal value lies 25° from the normal to b and c.", "The conductivity would be 17% higher without four-phonon scattering, and unchanged in the relaxation-time approximation.", "Our own correction for the longest sound waves, which phono3py's mesh samples poorly, gives 4% of the conductivity.", "The grains' walls are taken to scatter every phonon. The conductivity in grains includes 1.0 W/(m K) of tunnelling, which was calculated again with the walls' scattering added to the modes' widths. The values by axis within one grain include tunnelling.", "Tunnelling isn't calculated again for the mean values without four-phonon scattering and with one isotope of each element, but is held at 1.0 W/(m K).", "By the fitted force constants, the lowest optical mode at Γ is 65 cm⁻¹, with 81% of its kinetic energy on K and 14% on O; and the lowest mode of the waves that double the cell, at the zone-boundary point q = (1, 0, 0), is 46 cm⁻¹, with 56% of its kinetic energy on O (19% on O5 and 12% on O4), 31% on K and 14% on B. A mode can be low because its atoms are heavy, so these shares needn't show which atom is held most loosely.", "At 600 K its phonons are strongly damped. Heat then also shifts their frequencies, which is left out, and can change the value by a third or more.", "A separate calculation of its harmonic spectrum, by frozen waves, found no imaginary mode at its own wavevectors."]}, "run_times": {"this_property": ["Drawing of randomly displaced supercells: 5 s on 4 vCPUs (AMD EPYC).", "r²SCAN single point, 74 runs: from 5 s (108 atoms, 4 k-points) to 38 s (180 atoms, 6 k-points) on 16 vCPUs, summing to 19 min.", "r²SCAN DFPT permittivity and Born charges with their ground state (36 atoms, 30 k-points, further k-points of its own for the field's response): 22 s on 16 vCPUs (AMD EPYC).", "phono3py and FourPhonon, phonon Boltzmann transport with three-phonon scattering and randomly sampled four-phonon processes, after a fit of force constants to given forces (36 atoms, 150 three-phonon q-points): 16 min on 16 vCPUs (AMD EPYC).", "Together these used 9.4 vCPU-hours."]}}